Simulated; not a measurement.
{"formula": "Sc2FeB6", "space_group": "Pbam", "property": "orbital make-up of the electronic states", "method": {"name": "r²SCAN, with Löwdin's projections of the states", "program": "our DFT code", "known_error": "In our tests on 61 crystals, our DFT code and VASP agreed within 0.05 eV on a centre and 1 point on a share nine times in ten, but another choice of orbitals often changes a share by 10 to 60% of itself, and typically moves a centre by 0.1 eV, or by 0.3 for an early metal's d and 0.7 for a metal's p."}, "notes": ["Our DFT code projects the states on free atoms' orbitals, made orthogonal by Löwdin's method, and our own script averages over energy, so counts and shares are approximate.", "A shell's centre is the mean energy of the middle 80% of its filled states, over all its element's atoms, and its marks are the means around their 10% and 90% points. Its count includes its share of the bonds, so a formally empty shell has one too.", "Energies are from the Fermi level, and states are counted down to −12 eV, or −17 for Sc 3d and B 2p. A shell may have gaps between its marks, so its centre is a mean and needn't be a level. Weight in a distant band can pull a mark far out, and the centre too.", "Densities of states are of both spins, and are converged to about 5%, except beside narrow peaks and in dips. Those at the Fermi level are averaged over about 0.1 eV, so beside a steep edge they take in its tail.", "The rest of the states lies in shells that aren't named, such as most elements' outer s, or in no orbital, as between the atoms. Most metals' empty p shells aren't projected on, so their neighbours' counts and shares take in part of that weight.", "The d shell of Sc is wide enough to take in part of the neighbours' states, so its weight in the filled states and at the Fermi level can be too high."], "values": {"filled_shells": {"Sc 3d": {"electrons_per_atom": 1.8, "centre_eV": -3.58, "lower_mark_eV": -8.9, "upper_mark_eV": -1.1}, "Fe 3d": {"electrons_per_atom": 6.8, "centre_eV": -2.36, "lower_mark_eV": -5.0, "upper_mark_eV": -1.0}, "B 2p": {"electrons_per_atom": 2.6, "centre_eV": -4.75, "lower_mark_eV": -9.6, "upper_mark_eV": -2.0}}, "states_at_the_fermi_level_per_eV_per_atom": 0.17, "mean_states_per_eV_per_atom_in_ranges_from_the_fermi_level": {"−1.5 to 0 eV": 0.25, "−0.3 to 0 eV": 0.12, "0 to 0.3 eV": 0.3, "0 to 1.5 eV": 0.32}, "shares_at_the_fermi_level_percent": {"Sc 3d": 39, "Fe 3d": 36, "B 2p": 22, "the rest": 3}, "states_at_the_fermi_level_per_eV_per_atom_of_its_element": {"Sc 3d": 0.3, "Fe 3d": 0.54, "B 2p": 0.056}}, "structure": {"cell": {"a": 8.778, "b": 11.078, "c": 3.333}, "sites": [["Sc", "4g", 0.0567, 0.1289, 0], ["Sc", "4g", 0.1796, 0.415, 0], ["Fe", "4g", 0.1393, 0.6803, 0], ["B", "4h", 0.0178, 0.2881, 0.5], ["B", "4h", 0.0538, 0.5663, 0.5], ["B", "4h", 0.1037, 0.9717, 0.5], ["B", "4h", 0.1308, 0.816, 0.5], ["B", "4h", 0.2077, 0.2356, 0.5], ["B", "4h", 0.2492, 0.5805, 0.5]], "relaxed_in": "r²SCAN", "starting_structure": "a calculated one from the Open Quantum Materials Database"}, "ground_state": {"method": "r²SCAN", "program": "our DFT code", "energy_above_hull_meV_per_atom": 0, "magnetic_order": "none"}, "notes_on_the_results": {"notes": ["Within 1.5 eV of the Fermi level the density of states, per eV and atom and averaged over about 0.1 eV, is highest (0.78) at the lower end of that range. Within 1.5 eV of the Fermi level it is lowest (0.069) at −0.35 eV."]}, "run_times": {"this_property": ["Our DFT code, r²SCAN single point with density of states (36 atoms, 176 k-points, 960-point k-mesh for the density of states): 1.7 min on 16 vCPUs (AMD EPYC)."]}}